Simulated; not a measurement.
{"formula": "Sr2CaMg5", "space_group": "I4/mmm", "property": "optical response and colour of a metal", "method": {"name": "r²SCAN", "program": "dft", "known_error": "In our tests on 21 metals, its reflectance near 633 nm missed the measured one by 4 percentage points in the median, but by 19 to 28 in copper, TiN and AuAl₂, and in an earlier test by 38 in VN."}, "notes": ["The spectrum is that of independent particles, without local fields or spin–orbit coupling. The free electrons' damping isn't calculated, but taken as 0.1 eV. The transitions between bands are smeared by 0.1 eV, and their lifetimes, which would smooth peaks and dips, are left out.", "A reflectance is a flat surface's at normal incidence, and the colour is that of its mirror reflection in daylight. They and ε are means over polarisations. The film is free-standing and has that mean ε, and the sunlight is AM1.5G. The sphere is far smaller than the wavelength, and a value for a range is a mean over photon energy.", "The lowest plasmon is taken as the first energy at which ε₁ rises through zero with an ε₂ under 2, or under 5 if that zero is sharp. The strongest peak of energy loss can lie far higher. Over 8 eV ε₁ often grazes zero, so the plasmon can be many eV wide, and another zero could have counted. Its energy hasn't been tested against measurement."], "structure": {"cell": {"a": 5.522, "c": 16.524}, "sites": [["Sr", "4e", 0, 0, 0.2567], ["Ca", "2a", 0, 0, 0], ["Mg", "2b", 0, 0, 0.5], ["Mg", "8g", 0, 0.5, 0.107]], "relaxed_in": "r²SCAN", "starting_structure": "a calculated one from the Alexandria database"}, "values": {"unscreened_plasma_energy_of_free_electrons_eV": 4.34, "least_unscreened_plasma_energy_over_polarisations_eV": 4.13, "polarisation_of_plasmon_and_onset": "none, as they are those of the mean ε", "lowest_plasmon_eV": 9.62, "interband_onset_eV": null, "reflectance_percent": {"450 nm": 66, "550 nm": 67, "633 nm": 66, "650 nm": 67}, "permittivity_at_633_nm": {"ε1": -9.8, "ε2": 11}, "interband_ε2": {"0.5 eV": 65, "0.75 eV": 29, "1 eV": 22, "1.25 eV": 22, "1.5 eV": 16, "2 eV": 11, "3 eV": 4.7, "5 eV": 1.7}, "plasmonic_quality_−ε1/ε2_at_633_nm": 0.86, "colour_CIELAB": {"L*": 85, "a*": -1, "b*": 1, "C*": 1}, "sunlight_absorbed_by_an_opaque_piece_percent": 29, "daylight_through_a_10_nm_film_percent": 36, "width_of_hyperbolic_range_eV": 0.0, "absorption_of_a_small_sphere_in_water_um2_per_um3": {"400 to 700 nm": 28, "700 to 1350 nm": 5.4}, "mean_interband_ε2_from_800_to_2500_nm": 28}, "ground_state": {"method": "r²SCAN", "program": "dft", "energy_above_hull_meV_per_atom": 90, "magnetic_order": "none"}, "notes_on_the_results": {"notes": ["The free electrons' plasma energy is 4.34 eV (4.4 across c and 4.1 along c). With the transitions between bands, the lowest plasmon lies at 9.62 eV, where the mean ε₁ rises through zero and ε₂, with the free electrons' part, is 0.21.", "The mean ε₂ of the transitions between bands is already over 1 at 0.3 eV, the lowest energy that is looked at, so no onset is given. A clear window, in which it stays under 1 just above the plasmon, is looked for only where the plasmon lies under 5 eV.", "Between 0.5 and 5 eV, a small sphere of it in water absorbs with its most prominent peak at 4.73 eV, where its cross-section for each volume is 213 μm² per μm³ and ε is −2.8 + 1.8i for the polarisation that absorbs most. The sphere's plasmon needs ε₁ near −3.5 and a small ε₂."]}, "run_times": {"this_property": ["r²SCAN single point with independent-particle optics (8 atoms, 243 k-points, 125 bands, k·p interpolation between the k-points): 2.3 min on 4 vCPUs (Intel Xeon)."]}}